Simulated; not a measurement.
{"formula": "La2Ni3Zn2", "space_group": "C2/m", "property": "electric field gradients and quadrupole couplings", "method": {"name": "r²SCAN", "program": "our DFT code", "known_error": "In our tests on 74 crystals, 83 quadrupole couplings of various elements lay typically 10% from the measured ones, and within 25% four times in five, though small ones can be far off."}, "notes": ["The gradients are for atoms at rest. Vzz is the tensor's principal value of largest size. A coupling is the size of eQVzz/h, for the isotope's tabulated quadrupole moment Q (Stone, IAEA, INDC(NDS)-0833, 2021). A site's number counts its element's sites in the structure's order."], "caution": "Some of these results are doubtful; see the notes after them.", "structure": {"cell": {"a": 10.061, "b": 4.24, "c": 6.426, "beta": 111.34}, "sites": [["La", "4i", 0.3952, 0, 0.6765], ["Ni", "2a", 0, 0, 0], ["Ni", "4i", 0.0966, 0, 0.6913], ["Zn", "4i", 0.2659, 0, 0.1122]], "relaxed_in": "r²SCAN", "starting_structure": "a calculated one from the Alexandria database"}, "values": {"sites": {"La": {"Vzz_1e21_V_per_m2": 8.94, "asymmetry": 0.06, "Vzz_axis": "at 54° to its shortest bond (to Ni)", "isotope": "139La", "quadrupole_coupling_size_MHz": 44.5, "highest_NQR_line_MHz": 9.54}, "Ni1": {"Vzz_1e21_V_per_m2": -7.27, "asymmetry": 0.4, "isotope": "61Ni", "quadrupole_coupling_size_MHz": 28.5, "highest_NQR_line_MHz": 14.6}, "Ni2": {"Vzz_1e21_V_per_m2": -3.69, "asymmetry": 0.84, "isotope": "61Ni", "quadrupole_coupling_size_MHz": 14.5, "highest_NQR_line_MHz": 8.04}, "Zn": {"Vzz_1e21_V_per_m2": 4.56, "asymmetry": 0.81, "isotope": "67Zn", "quadrupole_coupling_size_MHz": 13.5, "highest_NQR_line_MHz": 3.67}}}, "ground_state": {"method": "r²SCAN", "program": "our DFT code", "energy_above_hull_meV_per_atom": 73, "magnetic_order": "none"}, "notes_on_the_results": {"notes": ["The gradient at Ni1 and Ni2 is less sure than the known error says. In our repeats of gradients over 0.3 × 10²¹ V/m² that passed our other checks, our DFT code's and VASP's sizes differed by over a quarter at 17 of 48 sites of Ni and 12 of 44 of Ir, against 4% of all others.", "At Ni1, Ni2 and Zn, a coarser mesh of k-points may change the gradient by up to a quarter, or by 0.04 × 10²¹ V/m² where it is small.", "Where the asymmetry is near 1, Vzz's sign and axis say little."]}, "run_times": {"this_property": ["Our DFT code, r²SCAN single point with electric field gradients, 2 runs (7 atoms): 32 s (1,470 k-points) and 66 s (3,159 k-points) on 16 vCPUs (Intel Xeon)."]}}